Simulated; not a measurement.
{"formula": "Mg4Au", "space_group": "I4/m", "property": "plasma frequency and Fermi velocity", "method": {"name": "r²SCAN", "program": "The DFT code and BoltzTraP2 26.3.1", "known_error": "In our tests on 28 metals, its plasma frequencies missed the measured ones by 13% in the median and were mostly too high, most of all in the magnets Fe and FeSn, at 1.7 and 2.6 times the measured."}, "notes": ["BoltzTraP2 interpolated the bands from 2129 irreducible k-points. The sums over the Fermi surface are at 300 K, without spin–orbit coupling. The plasma frequency is Drude's, unscreened. All electrons are taken to have one mean free path λ, which isn't calculated. Correlations that make electrons heavier are left out."], "values": {"plasma_frequency_eV": 6.57, "rms_fermi_velocity_1e5_m_per_s": 10.2, "resistivity_times_mean_free_path_1e-16_ohm_m2": 12.4, "lowest_plasma_frequency_eV": 6.56, "highest_plasma_frequency_eV": 6.61, "resistivity_times_mean_free_path_along_best_axis_1e-16_ohm_m2": 12.3, "resistivity_times_mean_free_path_along_worst_axis_1e-16_ohm_m2": 12.7}, "structure": {"cell": {"a": 7.7, "c": 3.422}, "sites": [["Mg", "8h", 0.2232, 0.419, 0], ["Au", "2a", 0, 0, 0]], "relaxed_in": "r²SCAN", "starting_structure": "a calculated one from the Alexandria database"}, "ground_state": {"method": "r²SCAN", "program": "dft", "energy_above_hull_meV_per_atom": 87, "magnetic_order": "none"}, "notes_on_the_results": {"notes": ["The plasma frequency is 6.56 eV in the ab plane and 6.61 along c, with a root mean square of 6.57. On their own k-mesh, these sums have 0.32 states per eV and atom at the Fermi level.", "The resistivity times λ is 12.3 × 10⁻¹⁶ Ω m² in the ab plane and 12.7 along c, with a harmonic mean of 12.4."]}, "run_times": {"this_property": ["r²SCAN single point with band energies, 5 runs (5 atoms, 648 k-points): from 15 s (bands at 294 k-points) to 21 s (bands at 320 k-points) on 4 vCPUs (Intel Xeon), summing to 90 s.", "r²SCAN single point with band energies, 2 runs (5 atoms, 648 k-points): 7 s (bands at 791 k-points) and 15 s (bands at 2,129 k-points) on 16 vCPUs (Intel Xeon).", "BoltzTraP2, band interpolation and Boltzmann transport, 4 runs (5 atoms): from 7 s (3 bands, 143 irreducible k-points) to 24 s (4 bands, 2,129 irreducible k-points) on 4 vCPUs (AMD EPYC), summing to 49 s.", "Together these used 15 vCPU-minutes."]}}